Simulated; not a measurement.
{"formula": "MgNiCo5O12", "space_group": "P1", "property": "magnetic ground state among collinear orders", "method": {"name": "r²SCAN+U+rVV10 (U = 2.4 eV on Ni and 2.3 eV on Co)", "program": "dft", "known_error": "On oxides and halides with a U in our tests, it told rightly whether a magnet has a net moment or is an antiferromagnet in 158 of 184, missed measured ordered moments by 0.3 μB on average, and gave an order to 10 of 11 that really have none. Its competing phases and elements may have used any of our builds. Put on one zero, their energies agreed within 0.13 meV per atom in nine of ten, but about one magnetic run in fifty ended in another state."}, "notes": ["The moments are spins alone, and a site's is that within a sphere whose radius is about 0.4 of its atom's shortest bond.", "A label such as Co2 counts that element's sites, in the structure's order.", "In our tests on oxides, the gap in r²SCAN with a U missed measured ones by 0.5 eV on average, and was about as often too wide as too narrow."], "caution": "Some of these results are doubtful; see the notes after them.", "values": {"magnetic_order": "antiferromagnetic", "kind_of_order_is_decided_in_this_method": true, "net_moment_μB_per_formula_unit": 0.0, "site_moments_μB": {"Co2": [1.0, -1.0], "Co4": [1.0, -1.0], "Co5": [1.01, -1.01], "O1": [0.04, -0.04], "O2": [0.09, -0.09]}, "list_of_orders": [{"order": "the ground state's order (spins opposed in all of the Co2–Co4 pairs at 2.78 Å, none at 2.80 Å, all of the Co2–Co5 pairs at 4.62 Å and all of the Co4–Co5 pairs at 5.12 Å)", "energy_meV_per_magnetic_atom": -15.2}, {"order": "spins opposed in all of the Co2–Co4 pairs at 2.78 Å, none at 2.80 Å, all of the Co2–Co5 pairs at 4.62 Å and none of the Co4–Co5 pairs at 5.12 Å", "energy_meV_per_magnetic_atom": -15.2}, {"order": "spins opposed in all of the Co2–Co4 pairs at 2.78 Å, none at 2.80 Å, none of the Co2–Co5 pairs at 4.62 Å and all of the Co4–Co5 pairs at 5.12 Å", "energy_meV_per_magnetic_atom": -14.9}, {"order": "parallel spins", "energy_meV_per_magnetic_atom": 0}]}, "structure": {"cell": {"a": 4.825, "b": 4.826, "c": 9.331, "alpha": 85.14, "beta": 80.11, "gamma": 60}, "sites": [["Mg", "1a", 0.0889, -0.1592, 0.0021], ["Ni", "1a", 0.1809, 0.8394, 0.7259], ["Co", "1a", 0.0018, 0.1722, 0.2628], ["Co", "1a", 0.3357, 0.5032, 0.2659], ["Co", "1a", 0.5101, 0.1728, 0.7386], ["Co", "1a", 0.6658, 0.8381, 0.2659], ["Co", "1a", 0.844, 0.5061, 0.7367], ["O", "1a", 0.0385, 0.5167, 0.1531], ["O", "1a", -0.0322, 0.8362, 0.3649], ["O", "1a", 0.1394, 0.1588, 0.8436], ["O", "1a", 0.2085, 0.4998, 0.6334], ["O", "1a", 0.3656, 0.8333, 0.1539], ["O", "1a", 0.305, 0.1706, 0.3638], ["O", "1a", 0.4608, 0.5231, 0.8434], ["O", "1a", 0.5546, 0.8357, 0.6334], ["O", "1a", 0.6312, 0.5076, 0.3638], ["O", "1a", 0.7107, 0.1606, 0.1539], ["O", "1a", 0.8726, 0.1817, 0.6331], ["O", "1a", 0.8252, 0.8373, 0.8434]], "relaxed_in": "r²SCAN+U+rVV10 (U = 2.4 eV on Ni and 2.3 eV on Co)", "starting_structure": "a calculated one from the Materials Project"}, "ground_state": {"method": "r²SCAN+U+rVV10", "program": "dft", "energy_above_hull_meV_per_atom": 136}, "notes_on_the_results": {"notes": ["By their coarse meshes of k-points, the list's energies can be several meV off.", "The crystal's relaxation moved far from the starting structure.", "The crystal's structure is within 0.1 Å of space group Cm.", "Spins are opposed in all of the Co2–Co4 pairs at 2.78 Å and in none at 2.80 Å. The spins form (102) layers 1.3 to 2.0 Å apart, two up and two down.", "This is the lowest state found from 44 collinear starts. The list's distances and energies, per magnetic atom, are from rougher runs with fewer k-points, on the structure relaxed from parallel spins. With the two compared states relaxed and with the full k-points, this state lies 15.8 meV per magnetic atom below parallel spins. The list leaves out further states, from −14.9 up. The atoms that count as magnetic here are 3/5 of the Co.", "The electrons with a U may settle in several states, and this is the lowest that a search found in this cell. A run that starts from free atoms' orbitals, with high parallel spins, ends instead in a metal with moments of 2.8 μB. That lies 315 meV per atom above the lowest state that a search of the orbitals finds, with both on a starting guess that a learned potential had relaxed and DFT hadn't."]}}